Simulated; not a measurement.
{"formula": "MgZn7Se8", "space_group": "F-43m", "property": "a dopant's or impurity's charge states, levels and formation energy", "of": {"defect": "interstitial W"}, "series": ["Guests between the atoms in MgZn7Se8 (F-43m)", "W between the atoms in different crystals"], "results": {"r²SCAN": {"method": {"name": "r²SCAN supercell at one k-point, searched from several starting structures in PBEsol, with more supplied afterwards, corrected for its size, and set against HSE06's band edges, with the energies of the states that are stable or nearly so from a larger supercell of 128 atoms", "program": "VASP 6.6.1 for the supercells and the alignment of the band edges, and our DFT code for the host's permittivities, gap in HSE06 and competing phases, with our own scripts for the search, the relaxations and the size correction", "known_error": "As it's run here, against 10 measured levels of interstitials (all in Si or Ge), this method was 0.08 eV off on average, or 7% of the gap (18% at worst), where guessing mid-gap is 27% off. Any that it didn't find in the gap (2) count as at its edge. That passed our mark. As it's run here, against 33 measured levels of 4d and 5d metals on a site (21 in Si or Ge), this method was 0.18 eV off on average, or 14% of the gap (35% at worst), and mostly too high, where guessing mid-gap is 26% off. Any that it didn't find in the gap (5) count as at its edge. That passed our mark. The tests of the method as it's run here weren't blind: the calculation, and our rules for which values count, were refined after results on those cases had been seen, though nothing was fitted to them. Formation energies were checked only for 8 interstitial 3d metals in Si, and were 0.43 eV (16%) from measured ones on average, and mostly too low.", "formation_energies": "They are VASP's, all lowered by 0.07 eV, which is our DFT code's difference from it on single points at a charge of +2, each with its own elements. That is because VASP's PAW files here are lighter."}, "values": {"host_band_gap_in_HSE06_eV": 2.5, "stable_charges": [4, 3, 2, 1, 0], "transition_levels": [{"charges": "+4/+3", "above_valence_band_eV": 0.08, "below_conduction_band_eV": 2.41}, {"charges": "+3/+2", "above_valence_band_eV": 0.85, "below_conduction_band_eV": 1.65}, {"charges": "+2/+1", "above_valence_band_eV": 1.52, "below_conduction_band_eV": 0.97}, {"charges": "+1/0", "above_valence_band_eV": 2.25, "below_conduction_band_eV": 0.25}], "formation_energy_with_fermi_level_at_valence_band_top_eV": {"+5": 2.49, "+4": 1.7, "+3": 1.78, "+2": 2.63, "+1": 4.15, "0": 6.4, "-1": 8.98}, "formation_energy_with_fermi_level_in_mid_gap_eV": 5.13, "growth_for_these_energies": {"favours_the_defect": "most", "chemical_potentials_from_elements_at_0_K_eV": {"W": 0.0}, "in_equilibrium_with": ["elemental W"]}, "unpaired_electrons": {"+4": 2, "+3": 3, "+2": 2, "+1": 1, "0": 0}, "capture_of_a_carrier": {"charge_before": 1, "captures": "hole", "zero_phonon_line_eV": 1.52, "relaxation_energy_eV": 0.28, "mean_phonon_energy_meV": 24, "huang_rhys_factor": 11.7, "classical_barrier_to_nonradiative_capture_eV": 1.41, "emission_peak_if_radiative_eV": 1.25, "emission_width_at_300_K_eV": 0.29}}, "bader_charges": {"method": "Bader's partition of r²SCAN's density in our DFT code, on VASP's structures and spins, in units of e. They are usually much smaller than formal charges.", "by_the_cell's_charge": {"+4": {"guest": 1.32, "nearest_neighbours": [{"element": "Se", "count": 4, "mean_charge": -0.82, "in_the_perfect_crystal": -1.04}]}, "+3": {"guest": 1.17, "nearest_neighbours": [{"element": "Zn", "count": 4, "mean_charge": 0.82, "in_the_perfect_crystal": 0.84}, {"element": "Se", "count": 6, "mean_charge": -0.9, "in_the_perfect_crystal": -0.94}]}, "+2": {"guest": 0.92, "nearest_neighbours": [{"element": "Zn", "count": 4, "mean_charge": 0.8, "in_the_perfect_crystal": 0.84}, {"element": "Se", "count": 6, "mean_charge": -0.92, "in_the_perfect_crystal": -0.94}]}, "+1": {"guest": 0.69, "nearest_neighbours": [{"element": "Zn", "count": 4, "mean_charge": 0.77, "in_the_perfect_crystal": 0.84}, {"element": "Se", "count": 6, "mean_charge": -0.94, "in_the_perfect_crystal": -0.94}]}, "0": {"guest": 0.43, "nearest_neighbours": [{"element": "Mg", "count": 1, "mean_charge": 1.65, "in_the_perfect_crystal": 1.64}, {"element": "Zn", "count": 3, "mean_charge": 0.71, "in_the_perfect_crystal": 0.84}, {"element": "Se", "count": 6, "mean_charge": -0.94, "in_the_perfect_crystal": -0.94}]}}}, "second_code": {"method": "Our DFT code repeated the stable states in r²SCAN as single points on VASP's structures and spins, with its own PAW files and its own energies of the elements. It then searched each for a lower electronic state, with the spin free and the atoms held. The structures, the band edges, any change in a larger supercell and any hydrogen-like estimate are taken from the first calculation, so those aren't checked.", "levels_above_valence_band": {"(+4/+3)": {"VASP_eV": 0.08, "dft_eV": 0.07, "difference_as_percent_of_the_gap": -0.7}, "(+3/+2)": {"VASP_eV": 0.85, "dft_eV": 0.89, "difference_as_percent_of_the_gap": 1.4}, "(+2/+1)": {"VASP_eV": 1.52, "dft_eV": 1.56, "difference_as_percent_of_the_gap": 1.5}, "(+1/0)": {"VASP_eV": 2.25, "dft_eV": 2.28, "difference_as_percent_of_the_gap": 1.4}}, "formation_energy_from_the_elements_in_mid_gap": {"VASP_eV": 5.2, "dft_eV": 5.13, "difference_as_percent": -1.3}, "search_by_charge": {"+4": "It found no state more than 0.05 eV lower.", "+3": "It found no state more than 0.05 eV lower.", "+2": "It found no state more than 0.05 eV lower.", "+1": "It found no state more than 0.05 eV lower.", "0": "It found no state more than 0.05 eV lower."}}, "g0w0": {"method": "Our DFT code ran G₀W₀ from r²SCAN, without spin–orbit coupling, on the host's own cell, with a k-mesh of 2×2×2, and on the defect's closed shells, with the supercell's 64 sites and one k-point. A closed shell's quasiparticle gives the level with the atoms held, and our own code corrects that for the cell's size, taking its charge as a point. VASP's energy of the relaxation that follows is added where an electron leaves, and subtracted where one arrives. A level that takes several electrons at once is the mean of its steps. These levels weren't converged in the cell's size or checked against measurements, and a d or f level can depend strongly on the functional from which G₀W₀ starts.", "host's_gap_eV": 2.88, "levels": {"(+1/0)": {"r²SCAN's_level_as_percent_of_HSE06's_gap": 90, "G₀W₀'s_level_above_its_valence_band_eV": 2.54, "as_percent_of_its_gap": 88, "steps": [{"from_charge": 0, "to_charge": 1, "G₀W₀'s_level_with_the_atoms_held_eV": 2.25, "r²SCAN's_relaxation_energy_eV": 0.32, "change_in_a_larger_supercell_eV": -0.03}]}}}}, "HSE06": {"method": {"name": "HSE06 supercell at one k-point, with the atoms relaxed from where r²SCAN left them after a search in PBEsol, and from the structures that were supplied afterwards, and corrected for its size, with r²SCAN's changes of energy in a larger supercell of 128 atoms", "program": "Our DFT code, after the semilocal runs in VASP 6.6.1, with our own scripts for the search, the relaxations and the size correction", "known_error": "As it's run here, against 9 measured levels of interstitials (all in Si or Ge), this method was 0.13 eV off on average, or 12% of the gap (28% at worst), where guessing mid-gap is 26% off. Any that it didn't find in the gap (2) count as at its edge. That missed our pass mark, since it lacked over a fifth of the levels. It gave no value for 1 more. As it's run here, against 33 measured levels of 4d and 5d metals on a site (21 in Si or Ge), this method was 0.12 eV off on average, or 10% of the gap (32% at worst), and mostly too high, where guessing mid-gap is 26% off. Any that it didn't find in the gap (6) count as at its edge. That passed our mark. The tests of the method as it's run here weren't blind: the calculation, and our rules for which values count, were refined after results on those cases had been seen, though nothing was fitted to them."}, "values": {"host_band_gap_eV": 2.5, "stable_charges": [3, 2, 1, 0], "transition_levels": [{"charges": "+3/+2", "above_valence_band_eV": 0.9, "below_conduction_band_eV": 1.6}, {"charges": "+2/+1", "above_valence_band_eV": 1.63, "below_conduction_band_eV": 0.86}, {"charges": "+1/0", "above_valence_band_eV": 2.35, "below_conduction_band_eV": 0.14}], "capture_of_a_carrier": {"charge_before": 3, "captures": "electron", "zero_phonon_line_eV": 1.6, "relaxation_energy_eV": 0.29, "mean_phonon_energy_meV": 22, "huang_rhys_factor": 13.3, "classical_barrier_to_nonradiative_capture_eV": 1.45, "emission_peak_if_radiative_eV": 1.31, "emission_width_at_300_K_eV": 0.3}}}, "DD-RSH-CAM": {"method": {"name": "DD-RSH-CAM supercell at one k-point, with the atoms relaxed from where r²SCAN left them after a search in PBEsol, and from the structures that were supplied afterwards, and corrected for its size, with r²SCAN's changes of energy in a larger supercell of 128 atoms", "program": "Our DFT code, after the semilocal runs in VASP 6.6.1, with our own scripts for the search, the relaxations and the size correction", "known_error": "As it's run here, against 9 measured levels of interstitials (all in Si or Ge), this method was 0.23 eV off on average, or 20% of the gap (54% at worst), and mostly too high, where guessing mid-gap is 26% off. Any that it didn't find in the gap (2) count as at its edge. That missed our pass mark, since it lacked over a fifth of the levels. It gave no value for 1 more. As it's run here, against 31 measured levels of 4d and 5d metals on a site (21 in Si or Ge), this method was 0.17 eV off on average, or 13% of the gap (32% at worst), and mostly too high, where guessing mid-gap is 25% off. Any that it didn't find in the gap (6) count as at its edge. That passed our mark. It gave no value for 2 more. The tests of the method as it's run here weren't blind: the calculation, and our rules for which values count, were refined after results on those cases had been seen, though nothing was fitted to them."}, "values": {"host_band_gap_eV": 3.2, "stable_charges": [3, 2, 1, 0], "transition_levels": [{"charges": "+3/+2", "above_valence_band_eV": 1.26, "below_conduction_band_eV": 1.94}, {"charges": "+2/+1", "above_valence_band_eV": 2.02, "below_conduction_band_eV": 1.18}, {"charges": "+1/0", "above_valence_band_eV": 2.76, "below_conduction_band_eV": 0.45}], "capture_of_a_carrier": {"charge_before": 3, "captures": "electron", "zero_phonon_line_eV": 1.94, "relaxation_energy_eV": 0.3, "mean_phonon_energy_meV": 23, "huang_rhys_factor": 13.1, "classical_barrier_to_nonradiative_capture_eV": 2.2, "emission_peak_if_radiative_eV": 1.64, "emission_width_at_300_K_eV": 0.3}}}}, "agreement": "The functionals r²SCAN, HSE06 and DD-RSH-CAM agree that this defect can turn positive (a donor level), but not on its charges: in r²SCAN it is stable at a charge of +4, +3, +2, +1 and 0; in HSE06 and DD-RSH-CAM at +3, +2, +1 and 0. A level counts here however deep it is, and needn't dope the crystal. Of the levels that can be compared, (+1/0) differs most: r²SCAN, HSE06 and DD-RSH-CAM put it 90%, 94% and 86% of the way up their gaps, and differ by 8% of the gap. These results aren't independent: they share the structures that were supplied, the hybrids otherwise start from r²SCAN's structures and spins, or from each other's, and try no other charge, and r²SCAN takes HSE06's band edges.", "formation_energy_from_the_elements_in_mid_gap": {"about": "The guest comes from its element at 0 K, and any atom that it replaces returns to its own, so no compound limits their chemical potentials. The Fermi level is in the middle of HSE06's gap, and each method has its own lowest charge there. The elements have r²SCAN's structures and magnetic orders in each method, but for weak moments and moves worth under 0.05 eV, and any change that r²SCAN found in a larger supercell is added in each. Unless it's noted otherwise, the r²SCAN and rev-vdW-DF2 values are VASP's, shifted by our DFT code's difference from it on single points in r²SCAN. The HSE06 value comes from the same code and supercells as its levels, with no dispersion forces. The rev-vdW-DF2 value comes from single points in VASP on r²SCAN's structures and spins, at each charge within 0.5 eV of the lowest in r²SCAN. HSE06's and rev-vdW-DF2's formation energies haven't been checked against measurements. HSE06's value rests on elemental W, and a hybrid is poorly suited to a metal with partly filled d bands.", "r²SCAN": {"program": "VASP, shifted towards our DFT code", "charge": 2, "energy_eV": 5.13}, "HSE06": {"program": "our DFT code", "charge": 2, "energy_eV": 5.01, "by_charge_with_fermi_level_at_valence_band_top_eV": {"+3": 1.62, "+2": 2.51, "+1": 4.15, "0": 6.5}}, "rev-vdW-DF2": {"program": "VASP, shifted towards our DFT code", "charge": 2, "energy_eV": 5.2}, "agreement": {"on_the_sign": "they agree", "spread_eV": 0.19, "spread_as_percent_of_the_mean_size": 4}}, "explaining_quantities": {"about": "These are for the first supercell, and the charges that came out stable, except those whose energy is only an estimate. Each functional relaxes from the last one's structure, and stops once it's predicted to gain under 8 meV more (16 in r²SCAN, after its first step), so distances may be a few hundredths of an Å off its own minimum, or still the last one's. One k-point can split bonds that should be equal, by as much as 6% for a soft centre in a narrow gap, and so a splitting of that size doesn't show a real distortion. A guest's move off its site may be false too. Orbitals are Kohn–Sham ones at the supercell's one k-point, which misses the band edges, and count from that functional's own valence-band top with no correction for the cell's charge, so they aren't transition levels. The nearest atoms needn't all be bonded.", "host_band_edges_on_r²SCAN's_structure_with_the_mean_potentials_aligned": {"r²SCAN": {"valence_band_top_eV": 0.0, "conduction_band_bottom_eV": 1.95}, "HSE06": {"valence_band_top_eV": -0.34, "conduction_band_bottom_eV": 2.16}}, "host_static_permittivity_in_r²SCAN_principal_values": [9.2, 9.2, 9.2], "r²SCAN": {"moments_and_shares": "within VASP's atomic spheres", "by_charge": {"+4": {"no_atom_moved_in_this_functional": true, "nearest_atoms_Å": {"Se": [2.41, 2.41, 2.46, 2.46]}, "largest_move_of_a_host_atom_Å": 2.94, "the_cell's_moment_μB": 2, "moment_on_the_guest_μB": 1.56, "highest_filled_orbital": {"eV": 0.1, "percent_on_the_guest": 55}, "lowest_empty_orbital": {"eV": 1.35, "percent_on_the_guest": 74}}, "+3": {"nearest_atoms_Å": {"Se": [2.7, 2.71, 2.71, 2.77, 2.77, 2.77], "Zn": [2.79, 2.79, 2.79, 2.8]}, "largest_move_of_a_host_atom_Å": 0.33, "the_cell's_moment_μB": 3, "moment_on_the_guest_μB": 2.35, "highest_filled_orbital": {"eV": -0.16, "percent_on_the_guest": 36}, "lowest_empty_orbital": {"eV": 1.49, "percent_on_the_guest": 72}}, "+2": {"nearest_atoms_Å": {"Zn": [2.61, 2.74, 2.81, 2.81], "Se": [2.72, 2.73, 2.73, 2.81, 2.81, 2.88]}, "largest_move_of_a_host_atom_Å": 0.32, "the_cell's_moment_μB": 2, "moment_on_the_guest_μB": 1.59, "highest_filled_orbital": {"eV": 1.08, "percent_on_the_guest": 68}, "lowest_empty_orbital": {"eV": 1.84, "percent_on_the_guest": 71}}, "+1": {"nearest_atoms_Å": {"Zn": [2.58, 2.62, 2.78, 2.78], "Se": [2.74, 2.77, 2.78, 2.88, 2.88, 2.9]}, "largest_move_of_a_host_atom_Å": 0.29, "the_cell's_moment_μB": 1, "moment_on_the_guest_μB": 0.81, "highest_filled_orbital": {"eV": 1.55, "percent_on_the_guest": 69}, "lowest_empty_orbital": {"eV": 2.32, "percent_on_the_guest": 72}}, "0": {"nearest_atoms_Å": {"Zn": [2.57, 2.57, 2.57], "Se": [2.84, 2.84, 2.85, 2.87, 2.88, 2.88], "Mg": [2.87]}, "largest_move_of_a_host_atom_Å": 0.32, "the_cell's_moment_μB": 0, "highest_filled_orbital": {"eV": 1.81, "percent_on_the_guest": 72}, "lowest_empty_orbital": {"eV": 2.77, "percent_on_the_guest": 8}}}}, "HSE06": {"moments_and_shares": "Hirshfeld's and Voronoi's, in our DFT code", "by_charge": {"+3": {"nearest_atoms_Å": {"Se": [2.69, 2.69, 2.69, 2.74, 2.74, 2.75], "Zn": [2.8, 2.8, 2.8, 2.81]}, "largest_move_of_a_host_atom_Å": 0.34, "the_cell's_moment_μB": 3, "moment_on_the_guest_μB": 2.24, "highest_filled_orbital": {"eV": -0.21, "percent_on_the_guest": 19}, "lowest_empty_orbital": {"eV": 2.21, "percent_on_the_guest": 52}}, "+2": {"nearest_atoms_Å": {"Zn": [2.61, 2.76, 2.83, 2.83], "Se": [2.71, 2.71, 2.71, 2.78, 2.78, 2.84]}, "largest_move_of_a_host_atom_Å": 0.34, "the_cell's_moment_μB": 2, "moment_on_the_guest_μB": 1.52, "highest_filled_orbital": {"eV": 1.13, "percent_on_the_guest": 52}, "lowest_empty_orbital": {"eV": 2.64, "percent_on_the_guest": 51}}, "+1": {"nearest_atoms_Å": {"Zn": [2.59, 2.63, 2.79, 2.79], "Se": [2.71, 2.76, 2.76, 2.84, 2.84, 2.86]}, "largest_move_of_a_host_atom_Å": 0.31, "the_cell's_moment_μB": 1, "moment_on_the_guest_μB": 0.78, "highest_filled_orbital": {"eV": 1.65, "percent_on_the_guest": 54}, "lowest_empty_orbital": {"eV": 3.1, "percent_on_the_guest": 50}}, "0": {"nearest_atoms_Å": {"Zn": [2.58, 2.59, 2.6], "Se": [2.81, 2.82, 2.82, 2.84, 2.85, 2.85], "Mg": [2.86]}, "largest_move_of_a_host_atom_Å": 0.32, "the_cell's_moment_μB": 0, "highest_filled_orbital": {"eV": 1.93, "percent_on_the_guest": 54}, "lowest_empty_orbital": {"eV": 3.35, "percent_on_the_guest": 4}}}}, "DD-RSH-CAM": {"moments_and_shares": "Hirshfeld's and Voronoi's, in our DFT code", "by_charge": {"+3": {"nearest_atoms_Å": {"Se": [2.69, 2.69, 2.69, 2.73, 2.73, 2.73], "Zn": [2.82, 2.83, 2.83, 2.83]}, "largest_move_of_a_host_atom_Å": 0.36, "the_cell's_moment_μB": 3, "moment_on_the_guest_μB": 2.31, "highest_filled_orbital": {"eV": -0.26, "percent_on_the_guest": 6}, "lowest_empty_orbital": {"eV": 2.84, "percent_on_the_guest": 52}}, "+2": {"nearest_atoms_Å": {"Zn": [2.64, 2.79, 2.84, 2.83], "Se": [2.71, 2.71, 2.71, 2.75, 2.75, 2.81]}, "largest_move_of_a_host_atom_Å": 0.35, "the_cell's_moment_μB": 2, "moment_on_the_guest_μB": 1.57, "highest_filled_orbital": {"eV": 1.23, "percent_on_the_guest": 54}, "lowest_empty_orbital": {"eV": 3.29, "percent_on_the_guest": 50}}, "+1": {"nearest_atoms_Å": {"Zn": [2.61, 2.64, 2.79, 2.79], "Se": [2.7, 2.75, 2.75, 2.81, 2.81, 2.84]}, "largest_move_of_a_host_atom_Å": 0.31, "the_cell's_moment_μB": 1, "moment_on_the_guest_μB": 0.79, "highest_filled_orbital": {"eV": 1.76, "percent_on_the_guest": 56}, "lowest_empty_orbital": {"eV": 3.75, "percent_on_the_guest": 47}}, "0": {"nearest_atoms_Å": {"Zn": [2.6, 2.61, 2.61], "Se": [2.8, 2.8, 2.8, 2.83, 2.82, 2.83], "Mg": [2.83]}, "largest_move_of_a_host_atom_Å": 0.31, "the_cell's_moment_μB": 0, "highest_filled_orbital": {"eV": 2.08, "percent_on_the_guest": 54}, "lowest_empty_orbital": {"eV": 4.04, "percent_on_the_guest": 3}}}}}, "structure": {"host": {"relaxed_in": "r²SCAN", "relaxed_by": "our DFT code", "cell": {"a": 11.404}, "sites": [["Mg", "4a", 0, 0, 0], ["Zn", "4b", 0.5, 0.5, 0.5], ["Zn", "24g", 0.0001, 0.25, 0.25], ["Se", "16e", 0.128, 0.128, 0.128], ["Se", "16e", 0.6251, 0.6251, 0.6251]], "starting_structure": "an ordered model of a disordered alloy, made by putting other elements into a structure from the Materials Project or the Crystallography Open Database and relaxing it with the learned potential PET-OMat"}, "defect_in_r²SCAN": {"supercell_vectors_Å": [[0.0, 11.404, 0.0], [-11.404, 0.0, 0.0], [0.0, 0.0, 11.404]], "the_16_nearest_atoms_from_the_guest_by_charge_Å": {"+4": [["Se", 1.32, 1.41, 1.44], ["Se", 1.32, -1.44, -1.41], ["Se", -1.45, -1.41, 1.4], ["Se", -1.47, 1.4, -1.4], ["Mg", -3.07, -0.02, 0.02], ["Zn", 2.76, 0.05, -2.88], ["Zn", 2.76, 2.88, -0.05], ["Zn", 2.75, -0.1, 2.92], ["Zn", 2.75, -2.92, 0.1], ["Zn", -0.17, 2.89, 2.92], ["Zn", -0.17, -2.92, -2.89], ["Zn", 0.04, 2.98, -2.98], ["Zn", 0.04, -3.03, 3.03], ["Zn", -3.04, -0.12, -3.04], ["Zn", -3.04, 3.03, 0.12], ["Zn", -3.05, 0.09, 3.08]], "+3": [["Se", -0.03, 2.7, 0.03], ["Se", -2.71, 0.03, 0.03], ["Se", -0.03, 0.03, 2.71], ["Se", 2.77, -0.01, -0.01], ["Se", 0.01, -0.01, -2.77], ["Se", 0.01, -2.77, -0.01], ["Zn", 1.65, 1.58, 1.6], ["Zn", -1.6, 1.58, -1.65], ["Zn", 1.61, -1.62, -1.61], ["Zn", -1.59, -1.66, 1.59], ["Mg", 1.45, 4.26, -1.45], ["Mg", 1.45, -1.45, 4.27], ["Mg", -4.27, -1.45, -1.45], ["Zn", -1.47, 4.29, 1.47], ["Zn", 1.49, 1.46, -4.29], ["Zn", 4.29, 1.46, -1.49]], "+2": [["Zn", -1.46, -1.6, 1.46], ["Se", 0.06, 0.13, 2.72], ["Se", -2.72, 0.13, -0.06], ["Se", 0.0, 2.73, 0.0], ["Zn", 1.57, -1.6, -1.57], ["Se", 2.81, 0.04, -0.03], ["Se", 0.03, 0.04, -2.81], ["Zn", -1.56, 1.62, -1.68], ["Zn", 1.68, 1.62, 1.56], ["Se", 0.08, -2.88, -0.08], ["Mg", 1.48, -1.4, 4.23], ["Mg", -4.23, -1.4, -1.48], ["Zn", -1.41, 4.27, 1.41], ["Zn", -1.42, 1.49, 4.25], ["Zn", -4.25, 1.49, 1.42], ["Zn", 4.3, -1.44, 1.41]], "+1": [["Zn", -1.47, -1.52, 1.47], ["Zn", 1.52, -1.49, -1.52], ["Se", -0.01, 2.74, 0.01], ["Se", 0.06, 0.14, 2.77], ["Se", -2.77, 0.14, -0.06], ["Zn", 1.67, 1.57, 1.57], ["Zn", -1.57, 1.57, -1.67], ["Se", -0.02, 0.07, -2.87], ["Se", 2.88, 0.07, 0.02], ["Se", 0.04, -2.9, -0.04], ["Mg", 1.48, -1.37, 4.24], ["Mg", -4.24, -1.37, -1.48], ["Zn", -1.42, 1.49, 4.24], ["Zn", -4.24, 1.49, 1.42], ["Zn", -1.42, 4.27, 1.42], ["Mg", 1.45, 4.27, -1.45]], "0": [["Zn", -1.47, -1.52, 1.47], ["Zn", -1.48, 1.47, -1.51], ["Zn", 1.51, 1.47, 1.48], ["Se", 0.08, -0.11, -2.83], ["Se", 2.84, -0.11, -0.08], ["Se", 0.08, -2.85, -0.07], ["Mg", 1.65, -1.67, -1.65], ["Se", -0.01, 2.87, 0.02], ["Se", 0.0, -0.01, 2.88], ["Se", -2.88, -0.01, 0.0], ["Zn", 1.45, 4.22, -1.44], ["Zn", 1.47, 1.36, -4.25], ["Zn", 4.25, 1.36, -1.46], ["Zn", 1.47, -1.45, 4.23], ["Zn", -4.23, -1.45, -1.47], ["Zn", -1.36, -1.5, -4.26]]}}}, "notes": {"on all the methods": ["Charges from +6 to −2 were calculated, in a supercell of 64 atoms whose images lie 11.4 Å apart. There, at one mean-value k-point, away from Γ, VASP relaxed 241 defect structures with PBEsol, and then, with r²SCAN, the best at each charge that the defect held. A relaxation stops, often at its first step in the second functional, once it is predicted to gain under 4 meV more in the first or 8 meV in the second (16 after its first step), and that gain is counted. One that runs out of steps may have up to 50 meV left. The size correction (after Kumagai and Oba) uses a static permittivity of 9.2. Of the structures in PBEsol, 144 began from random places, at charges of +4, +3, +2, +1, 0 and −1, and ten of these came to no usable end. An earlier best structure at each such charge was also relaxed further in PBEsol, towards a tolerance of 0.2 meV. Where PBEsol left other forms near the best there, the lowest few were relaxed in r²SCAN too. Last, nine in PBEsol began from the best structure of a nearby charge. That stage, with its finds carried to nearby charges, lowered the first supercell's own state by 0.60 eV at +6, 0.39 eV at +5, 0.38 eV at +4 and 0.51 eV at −1. Since the first supercell's size can decide between close structures, one more of them, at a charge of 0, was relaxed in r²SCAN in a larger one too. No clearly lower state came of that. After all that, one more structure was supplied, since other runs of ours suggested a lower state or a further stable charge. At +4 there was one that we had reached by relaxations, at this charge or others, from a structure that our searches by DFT had found for another guest in this crystal. That one was relaxed in r²SCAN in the first supercell and, if it was sound there, in the larger one, which decides. That lowered r²SCAN's own state by 0.16 eV at +4. Each form that we had reached so was also tried in PBEsol at any nearby charge where it seemed promising, and only the best were supplied. Its best at −2 was so far from stable in PBEsol that it was taken no further.", "But for what was supplied, only its likeliest places and some random ones were calculated, so a lower one may have been missed.", "A guest that takes a host atom's site, and leaves that atom between the others, can count as this defect too, but the search often misses such forms. The values aren't compared with those of the two as separate defects, which may cost less.", "Only the nearest neighbours are listed, so longer bonds may be left out.", "Every value leaves out spin–orbit coupling, which in r²SCAN narrows the host's gap by 0.12 eV (6%). It is strong in the 5d shell of W, so any level or spin that involves that shell is less sure.", "The host was relaxed with its symmetry kept. On a coarser k-mesh that both codes took, VASP's gap with the supercell's PAW files differs from our DFT code's in HSE06 by −0.019 eV (−0.7%), and in DD-RSH-CAM by −0.023 eV (−0.7%).", "DD-RSH-CAM's share of exact exchange comes from the electronic permittivity in r²SCAN, and wasn't made self-consistent. Fitted to the screening in the random-phase approximation on r²SCAN's bands, its inverse range is 1.22 Å⁻¹.", "The search can still miss a lower structure. In 91 settled defects of a random sample, twelve further random starting structures at each charge that they held lowered the least energy at some Fermi level by over 0.1 eV in 11, in r²SCAN's first supercell. The median of those falls was 0.4 eV (17% of the gap), and the largest 1.9 eV. Counting unstable charges too, 27 of 424 states fell by over 0.1 eV. This record's search had one more round than was tested there, and how often that still misses a structure wasn't measured.", "At a charge of +5 and +4, the search's last stage replaced its earlier state, for a gain of under 0.5 eV. That earlier state could still be the lower in a larger supercell or a hybrid.", "To scale any error here, 0.1 eV is 4% of this crystal's gap in HSE06. The tests and other runs of ours that the methods' notes cite mostly used earlier builds of the programs."], "on r²SCAN": ["Aligned by the mean electrostatic potential, HSE06's valence-band top lies 0.34 eV below r²SCAN's, and its conduction-band bottom 0.20 eV above r²SCAN's, whose gap is 1.95 eV with the supercell's settings. Unless it is said below, a deep level stays put while those edges move, so its depth changes by that edge's shift.", "With r²SCAN, VASP also relaxed the states that are stable or nearly so in a larger supercell, of 128 atoms whose images lie 16.1 Å apart, and corrected them likewise. That changed their energies by +0.18 eV at +4, +0.07 eV at +3, +0.08 eV at +2, +0.05 eV at +1, +0.02 eV at 0 and +0.16 eV at −1. The results include those changes, while the structures and the relaxation that follows a capture are the first cell's. Any other charge takes the change of the nearest one that was repeated. Counting from the valence-band top, the first cell alone gave (+4/+3) at 0.19 eV; (+3/+2) at 0.84 eV; (+2/+1) at 1.55 eV; (+1/0) at 2.28 eV; (0/−1) at 2.44 eV. A still larger cell might move (+4/+3) by up to as much again, either way.", "No negative state was found to be stable in the gap (though the crossing (0/−1) lies only 0.08 eV inside the conduction band).", "At a charge of +4, with two unpaired electrons and 89% of the atoms' spin on one W, it has 4 Se at 2.41 to 2.46 Å, and one Mg atom has moved 2.9 Å away from it. At a charge of +3, with three unpaired electrons and 89% of the atoms' spin on one W, it has 6 Se at 2.70 to 2.77 Å and 4 Zn at 2.79 Å. At a charge of +2, with two unpaired electrons and 89% of the atoms' spin on one W, it has 4 Zn at 2.61 to 2.81 Å and 6 Se at 2.72 to 2.88 Å. At a charge of +1, with one unpaired electron and 87% of the atoms' spin on one W, it has 4 Zn at 2.58 to 2.78 Å and 6 Se at 2.74 to 2.90 Å. At a charge of 0, it has 3 Zn at 2.57 Å, 6 Se at 2.84 to 2.88 Å and 1 Mg at 2.87 Å.", "At a charge of +1 the defect can capture a hole from the valence-band top, which frees 1.52 eV. The atoms then move, by 2.3 amu^½ Å in mass-weighted distance, and give 0.28 eV to phonons, so the emission peaks at 1.25 eV. Of that relaxation, 0.09 eV is the correction for the cell's size, mostly for the ions' polarisation beyond it. The motion and its forces are only those within the cell. By the forces that set off that motion, the phonons' mean energy is 24 meV, and so the Huang–Rhys factor is 12. That makes the band 0.19 eV wide at half its height in the cold, and 0.29 eV at 300 K. The two states' parabolas cross 1.4 eV up, which is the classical barrier to capture without light. Any error in HSE06's gap passes into these energies. Stiff modes rule the phonons' mean energy, so the Huang–Rhys factor is a lower bound. This isn't the light of a transition within W's own d or f shells, which wasn't calculated. In our tests of an earlier version of this method in GaN, emission peaks were 0.15 to 0.9 eV too low, or 4 to 26% of its gap.", "Where W has a partly filled d or f shell, its levels are less sure, since r²SCAN misplaces such a shell. That near the valence-band top, and at so high a charge, (+4/+3) may not lie in the gap at all, given the error of the correction for the cell's size.", "With the Fermi level at the valence-band top, the formation energy is 3.32 eV at a charge of +6. By these runs that charge is never stable, and in a larger cell the defect may not keep it.", "At a charge of +5, where it isn't stable, the last carriers may be the band's own, which only so small a cell holds near the defect. The size correction reaches 4.4 eV in the first supercell, so the energy at a charge of +5, +4 and +3 is less sure. The level (+4/+3) lies inside r²SCAN's own valence band, and would leave the gap if it moved with that edge to HSE06's. HSE06 often makes so wide a gap too narrow, by a few tenths of an eV or, in the widest, by over 2 eV, so levels may lie further from one edge or both than is given, and one just inside the true gap may be missed. The edges' error also passes into the formation energies of charged states, and of those with a shallow or localised carrier.", "The chemical potentials rest on energies at 0 K in r²SCAN, by our DFT code, of the elements, the host and any competing phases, each relaxed within its symmetry and searched for lower magnetic states in small cells. Those phases were picked from lists of known and predicted crystals by earlier calculations and learned potentials' estimates, so one may have been missed. Unmeasured cells that seem to be only the host with a little of the guest weren't counted.", "At a charge of +4 it has in effect taken one Mg's site in the first supercell, so the atom without a site is the host's."], "on HSE06": ["Our DFT code then relaxed the perfect cell and ten of the defect's structures in HSE06, on the same lattice. The perfect cell's atoms hardly moved. The valence-band top and the gap of 2.50 eV are HSE06's by our DFT code for the crystal's own cell, whose atoms were relaxed likewise, but on a k-mesh and with its symmetry kept. That hardly changed the gap.", "At each structure's end our DFT code searched for a lower electronic state, with the net spin free. The atoms were held in that search, so it can miss a state that is lower only once they have moved. For the states that count it found none more than 0.03 eV lower.", "Last, this hybrid relaxed the defect straight from each supplied structure. At +4 that gave the state that counts, whose gain on relaxing is from there.", "With r²SCAN, VASP also relaxed the states that are stable or nearly so in a larger supercell, of 128 atoms whose images lie 16.1 Å apart, and corrected them likewise. That changed their energies by +0.18 eV at +4, +0.07 eV at +3, +0.08 eV at +2, +0.05 eV at +1, +0.02 eV at 0 and +0.16 eV at −1. HSE06 wasn't run in that cell, and its energies at those charges are given the same changes. A still larger cell might move a level by up to as much again, either way. Any other charge takes the change of the nearest one that was repeated.", "As the Fermi level rises through the gap, the defect's charge goes from +3 to +2, then +1, then 0. (+3/+2) lies 0.90 eV above the valence-band top and 1.60 eV below the conduction-band bottom. (+2/+1) lies 1.63 eV above the valence-band top and 0.86 eV below the conduction-band bottom. (+1/0) lies 2.35 eV above the valence-band top and 0.14 eV below the conduction-band bottom. No negative state was found to be stable in the gap (though the crossing (0/−1) lies only 0.26 eV inside the conduction band).", "Counting from the valence-band top, the study from r²SCAN's energies, in the same gap, has (+4/+3) at 0.08 eV; (+3/+2) at 0.85 eV; (+2/+1) at 1.52 eV; (+1/0) at 2.25 eV.", "At a charge of +3, with three unpaired electrons and 75% of the atoms' spin on one W, it has 6 Se at 2.69 to 2.75 Å and 4 Zn at 2.80 Å. At a charge of +2, with two unpaired electrons and 76% of the atoms' spin on one W, it has 4 Zn at 2.61 to 2.83 Å and 6 Se at 2.71 to 2.84 Å. At a charge of +1, with one unpaired electron and 77% of the atoms' spin on one W, it has 4 Zn at 2.59 to 2.79 Å and 6 Se at 2.71 to 2.86 Å. At a charge of 0, it has 3 Zn at 2.59 Å, 6 Se at 2.81 to 2.85 Å and 1 Mg at 2.86 Å.", "The defect's own relaxation in HSE06 gained 0.02 eV at +6, 0.03 eV at +5, 0.01 eV at +4, 0.02 eV at +3, 0.02 eV at +2, 0.03 eV at +1, 0.02 eV at 0 and 0.03 eV at −1.", "At a charge of +3 the defect can capture an electron from the conduction-band bottom, which frees 1.60 eV. The atoms then move, by 3.0 amu^½ Å in mass-weighted distance, and give 0.29 eV to phonons, so the emission peaks at 1.31 eV. Of that relaxation, 0.08 eV is the correction for the cell's size, mostly for the ions' polarisation beyond it. The motion and its forces are only those within the cell. By the forces that set off that motion, the phonons' mean energy is 22 meV, and so the Huang–Rhys factor is 13. That makes the band 0.19 eV wide at half its height in the cold, and 0.30 eV at 300 K. The two states' parabolas cross 1.5 eV up, which is the classical barrier to capture without light. Any error in HSE06's gap passes into these energies. Stiff modes rule the phonons' mean energy, so the Huang–Rhys factor is a lower bound. This isn't the light of a transition within W's own d or f shells, which wasn't calculated. This hybrid's light, as it's calculated here, wasn't checked against measurement.", "Where W has a partly filled d or f shell, its levels are less sure, since its starting structures and spins come mostly from semilocal functionals, and a hybrid too can misplace such a shell.", "HSE06 often makes so wide a gap too narrow, by a few tenths of an eV or, in the widest, by over 2 eV, so levels may lie further from one edge or both than is given, and one just inside the true gap may be missed."], "on DD-RSH-CAM": ["Our DFT code then relaxed the perfect cell and ten of the defect's structures in DD-RSH-CAM, on the same lattice. The perfect cell's atoms moved by up to 0.01 Å, which gained 0.02 eV, and the defect's structures were given the same moves beforehand. The valence-band top and the gap of 3.20 eV are DD-RSH-CAM's by our DFT code for the crystal's own cell, whose atoms were relaxed likewise, but on a k-mesh and with its symmetry kept. That hardly changed the gap. DD-RSH-CAM's share of exact exchange falls from 100% at short range to 16% at long range, which is the inverse of the crystal's electronic permittivity, and is half way between at 0.4 Å.", "At each structure's end our DFT code searched for a lower electronic state, with the net spin free. The atoms were held in that search, so it can miss a state that is lower only once they have moved. For the states that count it found none more than 0.03 eV lower.", "Last, this hybrid relaxed the defect straight from each supplied structure. At +4 that gave the state that counts, whose gain on relaxing is from there.", "With r²SCAN, VASP also relaxed the states that are stable or nearly so in a larger supercell, of 128 atoms whose images lie 16.1 Å apart, and corrected them likewise. That changed their energies by +0.18 eV at +4, +0.07 eV at +3, +0.08 eV at +2, +0.05 eV at +1, +0.02 eV at 0 and +0.16 eV at −1. DD-RSH-CAM wasn't run in that cell, and its energies at those charges are given the same changes. A still larger cell might move a level by up to as much again, either way. Any other charge takes the change of the nearest one that was repeated.", "As the Fermi level rises through the gap, the defect's charge goes from +3 to +2, then +1, then 0. (+3/+2) lies 1.26 eV above the valence-band top and 1.94 eV below the conduction-band bottom. (+2/+1) lies 2.02 eV above the valence-band top and 1.18 eV below the conduction-band bottom. (+1/0) lies 2.76 eV above the valence-band top and 0.45 eV below the conduction-band bottom. No negative state was found to be stable in the gap (though the crossing (0/−1) lies only 0.08 eV inside the conduction band).", "Counting from the valence-band top, the study from r²SCAN's energies, in HSE06's gap of 2.5 eV, has (+4/+3) at 0.08 eV; (+3/+2) at 0.85 eV; (+2/+1) at 1.52 eV; (+1/0) at 2.25 eV. That puts (+4/+3) 2.41 eV, (+3/+2) 1.65 eV, (+2/+1) 0.97 eV and (+1/0) 0.25 eV below HSE06's conduction-band bottom.", "At a charge of +3, with three unpaired electrons and 77% of the atoms' spin on one W, it has 6 Se at 2.69 to 2.73 Å and 4 Zn at 2.83 Å. At a charge of +2, with two unpaired electrons and 78% of the atoms' spin on one W, it has 4 Zn at 2.64 to 2.84 Å and 6 Se at 2.71 to 2.81 Å. At a charge of +1, with one unpaired electron and 79% of the atoms' spin on one W, it has 4 Zn at 2.61 to 2.79 Å and 6 Se at 2.70 to 2.84 Å. At a charge of 0, it has 3 Zn at 2.61 Å, 6 Se at 2.80 to 2.83 Å and 1 Mg at 2.83 Å.", "The defect's own relaxation in DD-RSH-CAM gained 0.04 eV at +6, 0.04 eV at +5, 0.02 eV at +4, 0.05 eV at +3, 0.06 eV at +2, 0.07 eV at +1, 0.06 eV at 0 and 0.07 eV at −1.", "At a charge of +3 the defect can capture an electron from the conduction-band bottom, which frees 1.94 eV. The atoms then move, by 2.8 amu^½ Å in mass-weighted distance, and give 0.30 eV to phonons, so the emission peaks at 1.64 eV. Of that relaxation, 0.08 eV is the correction for the cell's size, mostly for the ions' polarisation beyond it. The motion and its forces are only those within the cell. By the forces that set off that motion, the phonons' mean energy is 23 meV, and so the Huang–Rhys factor is 13. That makes the band 0.20 eV wide at half its height in the cold, and 0.30 eV at 300 K. The two states' parabolas cross 2.2 eV up, which is the classical barrier to capture without light. Any error in DD-RSH-CAM's gap passes into these energies. Stiff modes rule the phonons' mean energy, so the Huang–Rhys factor is a lower bound. This isn't the light of a transition within W's own d or f shells, which wasn't calculated. This hybrid's light, as it's calculated here, wasn't checked against measurement.", "Where W has a partly filled d or f shell, its levels are less sure, since its starting structures and spins come mostly from semilocal functionals, and a hybrid too can misplace such a shell."]}, "run_times": ["HSE06 single point, with a search for lower states, in our DFT code, 2 runs (64 to 65 atoms): 278 to 1,682 s each on 8 vCPUs (AMD EPYC, Intel Xeon).", "HSE06 relaxation, with a search for lower states, in our DFT code, 10 runs (64 to 65 atoms): 144 to 3,238 s each on 8 vCPUs (Intel Xeon).", "HSE06 band edges of the host in our DFT code, 2 runs (16 atoms): 53 to 92 s each on 16 vCPUs (Intel Xeon).", "HSE06 relaxation of the host's own cell in our DFT code (16 atoms): 105 s on 8 vCPUs (Intel Xeon).", "DD-RSH-CAM single point, with a search for lower states, in our DFT code, 2 runs (64 to 65 atoms): 599 to 3,163 s each on 8 vCPUs (Intel Xeon).", "DD-RSH-CAM relaxation, with a search for lower states, in our DFT code, 10 runs (64 to 65 atoms): 867 to 3,734 s each on 8 vCPUs (Intel Xeon).", "DD-RSH-CAM band edges of the host in our DFT code, 2 runs (16 atoms): 64 to 142 s each on 16 vCPUs (AMD EPYC, Intel Xeon).", "DD-RSH-CAM relaxation of the host's own cell in our DFT code (16 atoms): 224 s on 8 vCPUs (Intel Xeon).", "HSE06 relaxation, with a search for lower states, in our DFT code (65 atoms): 27 s on one H100.", "DD-RSH-CAM relaxation, with a search for lower states, in our DFT code (65 atoms): 35 s on one H100.", "HSE06 single point of a reference in our DFT code (1 atoms): 14 s on 8 vCPUs (AMD EPYC).", "r²SCAN single point, with a search for lower states, in our DFT code, 6 runs (64 to 65 atoms): 57 to 222 s each on 8 vCPUs (AMD EPYC, AMD EPYC 9755, Intel Xeon).", "r²SCAN single point of a reference in our DFT code (1 atoms): 8 s on 8 vCPUs (Intel Xeon).", "G₀W₀ of the host in our DFT code (16 atoms): 23 s on 16 vCPUs (AMD EPYC).", "G₀W₀ of a doped supercell in our DFT code (65 atoms): 103 s on 16 vCPUs (Intel Xeon)."]}